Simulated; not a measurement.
{"formula": "Co5Ir4", "space_group": "I4/mmm", "property": "Bader charges", "method": {"name": "r²SCAN, with Bader's analysis of the density", "program": "our DFT code", "known_error": "In our tests on over 100 crystals, our DFT code's and VASP's mean charges of an element differed by 0.01 e in the median, and by about 0.3 e at most, in perchlorates, where our DFT code's match a calculation with all the electrons."}, "notes": ["Sites are numbered by element in the order of the structure's list, and are given only where an element's atoms differ by 0.05 e or more.", "A Bader charge is not an oxidation state: in a salt it's usually smaller, and in an alloy it also counts how the atoms share the space.", "Our own script averages the atoms' charges, and gives any maximum of the density on a bond between two like atoms of a non-metal or metalloid to those atoms.", "Electrons between the atoms, as in an electride, count as an atom's unless the density has a maximum there.", "The values leave out spin–orbit coupling.", "The remaining notes are on the crystal's structure and ground state.", "r²SCAN puts the magnetic metals Cr, Fe and Co too low in energy beside many of their compounds, so one that has been made can seem unstable, most of all where that element is among its competing phases.", "r²SCAN can give a metal moments that are too large, or that the real one lacks, and can choose the wrong order."], "values": {"mean_charges_e": {"Co": 0.36, "Ir": -0.45}, "charges_of_unlike_sites_e": {"Co1": 0.3, "Co2": 0.38}, "mean_basin_volumes_Å3": {"Co": 10.0, "Ir": 15.8}}, "structure": {"cell": {"a": 7.79, "c": 3.731}, "sites": [["Co", "2a", 0, 0, 0], ["Co", "8h", 0.3377, 0.3377, 0], ["Ir", "8i", 0.3245, 0, 0]], "relaxed_in": "r²SCAN", "starting_structure": "a calculated one from the Alexandria database"}, "ground_state": {"method": "r²SCAN", "program": "our DFT code", "energy_above_hull_meV_per_atom": 71, "magnetic_order": "ferromagnetic"}, "run_times": {"this_property": ["Our DFT code, r²SCAN single point with Bader charges (9 atoms, 1,029 k-points, spin-polarised): 40 s on 16 vCPUs (AMD EPYC)."]}}